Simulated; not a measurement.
{"formula": "La8Co4Au", "space_group": "C2/m", "property": "Mössbauer parameters", "of": {"nucleus": "197Au"}, "method": {"name": "r²SCAN", "program": "dft", "known_error": "Those of linear gold(I) were 11 to 38% too small, and those of square-planar gold(III) up to 1.9 mm/s off, most of all where the measured one is near zero."}, "notes": ["Spin–orbit coupling is left out, which can move the gradients at and beside Au. In our tests it moved some heavy elements' by next to nothing, and Bi's in Bi₂Se₃ by over half.", "The line was fitted to shifts from −1.47 to +2.45 mm/s, so one outside that range may be further off.", "The remaining notes are on the crystal's structure and ground state.", "r²SCAN puts the magnetic metals Cr, Fe and Co too low in energy beside many of their compounds, so one that has been made can seem unstable, most of all where that element is among its competing phases."], "caution": "The crystal's structure or ground state is in some doubt; see the notes after the results.", "structure": {"cell": {"a": 13.302, "b": 8.258, "c": 8.787, "beta": 128}, "sites": [["La", "4i", 0.1714, 0, 0.1778], ["La", "4i", 0.2771, 0, 0.8393], ["La", "8j", 0.054, 0.2932, 0.3262], ["Co", "4g", 0, 0.3327, 0], ["Co", "4i", 0.1896, 0, 0.46], ["Au", "2c", 0, 0, 0.5]], "relaxed_in": "r²SCAN", "starting_structure": "a calculated one from the Alexandria database"}, "values": {"sites": {"Au": {"isomer_shift_mm_per_s": null, "quadrupole_splitting_mm_per_s": -5.14, "Vzz_1e21_V_per_m2": -47.6, "asymmetry": 0.34, "Vzz_axis": "towards a neighbouring Co"}}}, "ground_state": {"method": "r²SCAN", "program": "dft", "energy_above_hull_meV_per_atom": 108, "magnetic_order": "none"}, "notes_on_the_results": {"notes": ["The parameters are for atoms at rest. Velocities are for the γ ray of 77.3 keV. The splitting has the sign of eQVzz, for the ground level's tabulated quadrupole moment Q of +547 mb (Stone, IAEA, INDC(NDS)-0833, 2021).", "At Au the isomer shift comes out as +7.54 mm/s.", "By Löwdin's projections in the DFT code, Au's d orbitals hold 9.56 electrons, and dxy + dx²−y² − (dxz + dyz)/2 − dz² is +0.02, with z along the axis of Vzz. These counts move charge from anions to cations, so they compare only between sites with like neighbours, and to about 0.03 electron. A positive imbalance makes Vzz more positive, but uneven p orbitals, which aren't counted, often outweigh it.", "The isomer shift is against a source in Pt, from the density at the nucleus by a straight line that is fitted to the measured shifts of 12 sites. It misses those by nearly a fifth of their range, so the shift isn't given as a value.", "The remaining notes are on the crystal's structure and ground state.", "The crystal's relaxation moved far from the starting structure."]}, "run_times": {"this_property": ["r²SCAN single point with electric field gradients (13 atoms, 8×8×8 k-mesh): 46 s on 16 vCPUs (Intel Xeon).", "r²SCAN single point with electric field gradients on a coarser k-mesh as a check (13 atoms, 252 k-points): 62 s on 4 vCPUs (Intel Xeon).", "r²SCAN single point (13 atoms, 252 k-points): 35 s on 16 vCPUs (AMD EPYC).", "Together these used 26 vCPU-minutes."]}}